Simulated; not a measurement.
{"material": "amorphous Nb₃₉Si₃₇Ge₂₄ oxide", "family": "optical oxide films and glasses", "design": {"base": "Si", "second": "Nb", "second_percent": 39, "third": "Ge", "third_percent": 24, "fourth": null, "fourth_percent": 0}, "nominal_atomic_percent": {"Ge": 7.51, "Nb": 12.21, "O": 68.7, "Si": 11.58}, "method": "One cell of this glass, which learned potentials quenched from the melt and DFT then relaxed. One cell's values scatter about the glass's. Springs kept the hot anions from pairing. So fast a quench leaves more disorder than a real glass has, and the composition may really crystallise or unmix. VASP then calculated the cells in r²SCAN+rVV10 at one k-point, without spin. A learned potential proposes how the ions follow a strain or a field, and directions in which it slides are pinned. That can leave one cell's modulus a fifth too high. The moduli are Voigt's averages, an upper bound. Neighbours are counted within 1.32 times the cation's usual distance to its three nearest anions, and their means are over the cations. The mean bond length averages each kind of bond's median. The formation energy is from the elements' crystals and molecules, with no correction. The electrons' responses are plain r²SCAN's. The spectrum is of independent electrons on a finer mesh, with the empty bands raised by HSE06's shift. Tauc's line is fitted where α is 30,000 to 200,000 per cm, and no gap is given where it ends well below the cells' lowest transitions. The index is at 633 nm, from ε∞ in a finite field, with that spectrum's dispersion.", "check_against_measurements": {"summary": "Against measurements on dense films and bulk glasses of oxides and oxynitrides, this method's mean error, and its root-mean-square error in a change, were: density 1% low and 5% (45 cases); Young's modulus 18% low and 21% (29 cases); index 1% high and 3% (34 cases); dielectric constant κ 3% low and 37% (76 cases); Tauc gap 13% low and 23% (31 cases, and 1 with no value). Over amorphous materials of all sorts, they were 1% high and 2% for 50 bond lengths, and 1% high and 13% for 53 coordination numbers. No formation energy or thermal conductivity was compared.", "properties": {"density": {"bar": "met", "least_change_taken_as_resolved": "12%"}, "Young's modulus": {"bar": "missed, with an error in a change of 21% (23% among films), against a bar of 11% and 64% for predicting no change", "least_change_taken_as_resolved": "26%"}, "refractive index": {"bar": "missed, with an error in a change of 4.1% among films, against a bar of 3.5% and 19% for predicting no change", "least_change_taken_as_resolved": "7%"}, "dielectric constant κ": {"bar": "missed, with an error in a change of 37% (45% among films), against a bar of 15% and 90% for predicting no change", "least_change_taken_as_resolved": "57%"}, "Tauc gap": {"bar": "missed, with an error in a change of 23%, against a bar of 9% and 39% for predicting no change", "least_change_taken_as_resolved": "26%"}, "mean bond length": {"bar": "missed, with an error in a change of 2.7% among films, against a bar of 2% and 22% for predicting no change", "least_change_taken_as_resolved": "4%"}, "mean coordination number": {"bar": "missed, with an error in a change of 13% (15% among films), against a bar of 10% and 69% for predicting no change", "least_change_taken_as_resolved": "17%"}}}, "atoms_in_the_cell": {"Ge": 7, "Nb": 12, "O": 66, "Si": 11}, "density_g_per_cm3": 3.347, "youngs_modulus_gpa": 57.718, "mean_coordination": 4.533, "mean_bond_length_angstrom": 1.794, "formation_energy_ev_per_atom": -2.622, "static_dielectric_constant": 8.491, "refractive_index": 1.765, "tauc_gap_ev": 4.631, "bulk_modulus_gpa": 35.204, "shear_modulus_gpa": 23.525, "electronic_dielectric_constant": 3.012, "hse06_gap_between_levels_at_gamma_ev": 4.787, "failures": [], "structure_from_the_learned_potential": {"cubic_cell_side_angstrom": 11.427, "positions_angstrom": {"Ge": [[11.313, 2.378, 6.098], [6.418, 0.198, 6.699], [6.373, 3.412, 10.978], [1.022, 5.25, 6.849], [7.479, 5.946, 9.828], [3.931, 4.298, 6.559], [7.893, 5.205, 6.845]], "Nb": [[1.512, 2.254, 2.857], [10.708, 10.856, 8.155], [7.991, 2.206, 5.096], [9.394, 2.206, 1.739], [5.062, 10.18, 10.74], [0.243, 5.321, 1.125], [5.919, 7.858, 2.127], [7.799, 0.582, 9.992], [8.746, 5.606, 1.809], [1.376, 10.214, 2.697], [10.171, 6.395, 4.562], [4.38, 1.906, 4.756]], "O": [[10.6, 5.355, 2.989], [0.404, 9.755, 1.38], [4.852, 4.413, 8.013], [10.058, 6.449, 0.794], [6.049, 2.642, 1.068], [0.209, 10.549, 4.173], [0.372, 5.774, 5.336], [7.189, 2.407, 9.842], [7.448, 3.901, 5.844], [4.82, 4.076, 10.554], [5.478, 9.279, 0.84], [6.513, 10.626, 5.242], [5.334, 4.692, 2.605], [8.499, 6.412, 3.492], [3.131, 10.201, 10.505], [6.861, 9.203, 3.065], [8.187, 4.969, 8.555], [5.221, 9.215, 9.158], [1.661, 8.019, 9.954], [11.27, 0.953, 7.092], [2.724, 5.516, 6.64], [4.813, 11.033, 7.276], [4.879, 4.628, 5.124], [0.567, 3.599, 7.161], [9.582, 0.507, 9.265], [7.124, 0.177, 8.31], [5.988, 1.76, 6.023], [2.94, 9.264, 7.996], [7.197, 6.817, 1.331], [0.844, 2.253, 4.599], [5.821, 0.383, 10.787], [0.889, 5.574, 10.799], [0.719, 6.211, 8.274], [5.566, 6.957, 3.804], [9.977, 3.968, 1.041], [9.766, 9.35, 8.947], [8.663, 1.205, 0.372], [7.612, 8.309, 5.434], [9.777, 2.906, 5.482], [5.172, 8.46, 6.674], [2.059, 0.537, 2.255], [8.332, 7.411, 10.142], [0.877, 10.435, 9.052], [8.273, 0.814, 6.192], [5.776, 6.32, 9.601], [1.421, 6.62, 1.813], [7.627, 9.99, 10.338], [10.647, 8.186, 4.472], [3.282, 2.73, 3.324], [3.38, 2.679, 6.226], [3.143, 5.882, 9.504], [8.649, 1.591, 3.374], [7.88, 3.857, 2.387], [3.834, 0.301, 4.561], [6.582, 6.339, 6.796], [1.226, 3.781, 1.73], [9.311, 5.985, 6.181], [11.095, 1.668, 2.057], [6.151, 2.388, 3.711], [7.482, 8.583, 7.982], [8.999, 10.183, 4.251], [10.477, 9.916, 6.482], [3.159, 6.026, 3.636], [4.109, 7.261, 1.597], [2.477, 8.668, 3.079], [7.527, 4.809, 11.206]], "Si": [[4.598, 5.206, 9.405], [8.292, 8.848, 9.364], [10.418, 9.761, 4.885], [4.513, 9.517, 7.699], [2.142, 9.473, 9.412], [6.291, 3.402, 2.47], [1.615, 6.433, 9.613], [2.779, 7.163, 2.523], [4.708, 5.576, 3.831], [6.709, 7.933, 6.719], [7.5, 9.62, 4.489]]}}, "structure_relaxed_by_dft": {"cubic_cell_side_angstrom": 11.403, "positions_angstrom": {"Ge": [[11.286, 2.381, 6.07], [6.406, 0.192, 6.688], [6.344, 3.398, 10.961], [1.024, 5.252, 6.826], [7.459, 5.931, 9.819], [3.939, 4.286, 6.556], [7.877, 5.189, 6.835]], "Nb": [[1.53, 2.253, 2.838], [10.68, 10.842, 8.145], [7.964, 2.194, 5.081], [9.372, 2.202, 1.74], [5.094, 10.155, 10.689], [0.243, 5.302, 1.119], [5.909, 7.845, 2.115], [7.778, 0.596, 9.98], [8.729, 5.589, 1.801], [1.401, 10.191, 2.732], [10.148, 6.372, 4.546], [4.36, 1.883, 4.751]], "O": [[10.586, 5.327, 2.977], [0.425, 9.695, 1.427], [4.851, 4.385, 8.017], [10.016, 6.447, 0.79], [6.034, 2.626, 1.078], [0.234, 10.532, 4.201], [0.386, 5.753, 5.302], [7.16, 2.418, 9.8], [7.426, 3.892, 5.82], [4.787, 4.069, 10.557], [5.449, 9.248, 0.825], [6.5, 10.621, 5.21], [5.344, 4.686, 2.61], [8.465, 6.374, 3.507], [3.162, 10.187, 10.462], [6.852, 9.203, 3.034], [8.166, 4.942, 8.548], [5.212, 9.175, 9.107], [1.658, 8.021, 9.939], [11.251, 0.953, 7.063], [2.734, 5.511, 6.635], [4.795, 11.006, 7.245], [4.89, 4.627, 5.127], [0.558, 3.601, 7.143], [9.557, 0.535, 9.239], [7.101, 0.178, 8.3], [5.969, 1.761, 6.023], [2.912, 9.246, 7.956], [7.185, 6.795, 1.321], [0.862, 2.253, 4.582], [5.816, 0.406, 10.784], [0.868, 5.576, 10.769], [0.712, 6.228, 8.242], [5.563, 6.959, 3.802], [9.952, 3.957, 1.028], [9.735, 9.353, 8.955], [8.635, 1.205, 0.365], [7.593, 8.291, 5.401], [9.754, 2.921, 5.446], [5.153, 8.441, 6.626], [2.068, 0.539, 2.248], [8.305, 7.403, 10.117], [0.877, 10.44, 9.05], [8.27, 0.81, 6.185], [5.754, 6.309, 9.596], [1.415, 6.606, 1.816], [7.558, 9.971, 10.311], [10.622, 8.166, 4.456], [3.3, 2.726, 3.309], [3.359, 2.673, 6.21], [3.12, 5.867, 9.48], [8.629, 1.568, 3.366], [7.876, 3.825, 2.404], [3.797, 0.277, 4.545], [6.565, 6.324, 6.791], [1.233, 3.773, 1.698], [9.301, 5.963, 6.177], [11.074, 1.673, 2.065], [6.131, 2.361, 3.71], [7.469, 8.58, 7.941], [8.989, 10.174, 4.239], [10.439, 9.881, 6.487], [3.154, 6.001, 3.642], [4.104, 7.219, 1.593], [2.501, 8.645, 3.101], [7.514, 4.787, 11.2]], "Si": [[4.575, 5.196, 9.4], [8.257, 8.838, 9.338], [10.401, 9.737, 4.886], [4.487, 9.488, 7.661], [2.143, 9.47, 9.387], [6.284, 3.386, 2.479], [1.6, 6.439, 9.588], [2.774, 7.14, 2.528], [4.711, 5.572, 3.833], [6.69, 7.919, 6.687], [7.489, 9.608, 4.461]]}}, "run_times": ["melt and quench on the learned potential PET-MAD-S 1.6 (with VASP's single points, to correct its pressure), 6 runs (96 to 102 atoms): 5,514 to 11,146 s each on 4 vCPUs (AMD EPYC, Intel Xeon).", "r²SCAN+rVV10 relaxation in VASP, 6 runs (96 to 102 atoms): 567 to 1,119 s each on 16 vCPUs (AMD EPYC, Intel Xeon).", "r²SCAN response to a field in VASP, 4 runs (96 to 102 atoms): 1,977 to 4,292 s each on 16 vCPUs (AMD EPYC).", "r²SCAN response to a field in VASP (again, by damped steps, as the Born charges had missed their sum rule), 4 runs (96 to 102 atoms): 2,355 to 4,801 s each on 16 vCPUs (AMD EPYC, Intel Xeon).", "r²SCAN+rVV10 force constants in VASP, 4 runs (96 to 102 atoms): 1,038 to 2,341 s each on 16 vCPUs (AMD EPYC, Intel Xeon).", "r²SCAN+rVV10 elastic constants in VASP, 6 runs (96 to 102 atoms): 1,551 to 2,883 s each on 16 vCPUs (AMD EPYC).", "HSE06 levels in VASP, 4 runs (96 to 102 atoms): 155 to 336 s each on 16 vCPUs (AMD EPYC, Intel Xeon).", "r²SCAN optical spectrum in VASP, 4 runs (96 to 102 atoms): 669 to 897 s each on 16 vCPUs (AMD EPYC, Intel Xeon)."]}